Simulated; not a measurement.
{"formula": "Co2Al5", "space_group": "P6_3/mmc", "property": "sound speeds, the Debye temperature, and rough estimates of the thermal conductivity", "method": {"name": "Christoffel's equation for sound, starting from the crystal as relaxed in revPBE", "program": "dft", "run_in": "revPBE", "by_quantity": ["Debye temperature, longitudinal speed of sound, transverse speed of sound: revPBE, from the elastic constants"], "in_general": "The elastic constants, from strained cells in the ground state's own method, give the speeds and the Debye temperature. Cahill's model gives the conductivity of a glass, and Slack's formula a rough one for the crystal, with no scattering calculated and the anharmonicity guessed from Poisson's ratio. In our test on 51 measured crystals, with r²SCAN's elastic constants, Slack's was typically off by a factor of 2.6, either way. The ground state's own program gives the stresses. Our own scripts fit the elastic constants to them, and apply the published formulas."}, "values": {"longitudinal_sound_speed_of_a_polycrystal_in_km/s": 7.37, "shear_sound_speed_of_a_polycrystal_in_km/s": 4.38, "Debye_mean_of_the_sound_speeds_in_km/s": 4.84, "highest_sound_speed_in_any_direction_in_km/s": 7.71, "lowest_sound_speed_in_any_direction_in_km/s": 4.04, "acoustic_impedance_of_a_polycrystal_in_MRayl": 31.5, "Debye_temperature_from_the_elastic_constants_in_K": 597, "least_lattice_thermal_conductivity_at_300_K_by_Cahill's_model_in_W/(m_K)": 1.23, "lattice_thermal_conductivity_at_300_K_by_Slack's_formula_in_W/(m_K)": null}, "structure": {"cell": {"a": 7.716, "c": 7.629}, "sites": [["Co", "2c", "1/3", "2/3", 0.25], ["Co", "6h", 0.8724, 0.7448, 0.25], ["Al", "2a", 0, 0, 0], ["Al", "6h", 0.5321, 0.0642, 0.25], ["Al", "12k", 0.1944, 0.3888, 0.0599]], "relaxed_in": "revPBE", "starting_structure": "a measured one from the Crystallography Open Database"}, "notes_on_the_results": {"notes": ["Sound, from the elastic constants by the DFT code's revPBE: in a polycrystal 7.37 km/s lengthwise and 4.38 in shear, from a bulk modulus of 123 GPa, a shear modulus of 81.7 GPa and a density of 4.27 g/cm³. Its acoustic impedance is 31.5 MRayl.", "The three waves' speeds in km/s are 7.19, 4.59 and 4.04 along a; 7.71, 4.59 and 4.59 along c. Over all directions they range from 4.04 to 7.71.", "Debye temperature: 597 K, from a mean speed of 4.84 km/s, which is over the single crystal's directions and weights the slowest waves most.", "Cahill's model gives 1.23 W/(m K) at 300 K for the conductivity that its lattice would have as a glass, which is roughly the least that it could have.", "In revPBE it is a metal, whose electrons carry and scatter heat, so Slack's estimate is left out."]}, "run_times": {"this_calculation": ["revPBE relaxation in a fixed cell for the elastic constants, 4 runs (28 atoms, 9×9×9 k-mesh): from 33 s (4 steps) to 2.7 min (5 steps) on 16 vCPUs (AMD EPYC), summing to 6.2 min."]}}